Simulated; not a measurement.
{"formula": "Ca6Bi2AsP", "space_group": "P2_1/c", "property": "point defect", "of": {"defect": "Li on Ca's site", "site": ["Ca", "4e", 0.1447, 0.0444, 0.2525]}, "method": {"name": "HSE06 supercell at one k-point, with the atoms held where r²SCAN+rVV10 left them after a search in PBEsol, and corrected for its size", "program": "VASP 6.6.1, with our DFT code for the band gap and the permittivities, and pydefect 0.10.1 for the correction", "known_error": "Only two deep acceptors' levels were checked, which were 0.06 and 0.13 eV deeper than measured; it binds localised holes less deeply than our study in r²SCAN, by up to 2 eV in the widest gaps."}, "notes": ["Only the nearest neighbours are listed, so longer bonds may be left out.", "The remaining notes are on the crystal's structure and ground state.", "Without spin–orbit coupling, the gap in r²SCAN+rVV10 of a compound of Pb, Bi or Po can be far wider than the real one, as it is in PbTe and Bi₂Te₃.", "With spin–orbit coupling a gap in r²SCAN+rVV10 is usually too narrow, so it needn't be nearer the real one than the gap without."], "structure": {"cell": {"a": 7.514, "b": 7.875, "c": 13.065, "beta": 125.12}, "sites": [["Ca", "4e", 0.1447, 0.0444, 0.2525], ["Ca", "4e", 0.2504, 0.6944, 0.054], ["Ca", "4e", 0.3635, 0.1993, 0.0547], ["Bi", "4e", 0.2678, 0.0653, 0.7499], ["As", "2a", 0, 0, 0], ["P", "2d", 0.5, 0, 0.5]], "relaxed_in": "r²SCAN+rVV10", "starting_structure": "a calculated one from the Alexandria database"}, "values": {"host_band_gap_eV": 1.37, "stable_charges": [0, -1], "further_charges_may_be_stable": true, "transition_levels": [{"charges": "0/-1", "above_valence_band_eV": 0.14, "below_conduction_band_eV": 1.23}]}, "ground_state": {"method": "r²SCAN+rVV10", "program": "our DFT code", "energy_above_hull_meV_per_atom": 6, "magnetic_order": "none"}, "notes_on_the_results": {"notes": ["Charges from +1 to −1 were calculated, in a supercell of 60 atoms whose images lie 10.9 Å apart. There, at one mean-value k-point, away from Γ, VASP relaxed ten defect structures with PBEsol, and then, with r²SCAN+rVV10, the best at each charge that the defect held. A relaxation stops, often at its first step in the second functional, once it is predicted to gain under 4 meV more in the first or 8 meV in the second, and that gain is counted. One that runs out of steps may have up to 50 meV left. The size correction (after Kumagai and Oba) uses a static permittivity of 17 to 25 by axis. Of three sites it is on the one that is lowest at a charge of −1, by 0.10 and 0.11 eV in PBEsol. Its other charges were started only there, and on another site its levels may differ.", "VASP then ran HSE06 on three of the defect's structures and on the perfect cell, with the atoms held. Those are the states that were stable in r²SCAN or might become so, and the hybrid hasn't tested any other charge. The valence-band top is the perfect cell's highest level, moved by r²SCAN's step from its k-point to the true top, and the gap of 1.4 eV is HSE06's by our DFT code. These values leave out spin–orbit coupling, which narrows the ground state's gap by 0.28 eV.", "As the Fermi level rises through the gap, the defect's charge goes from 0 to −1. (0/−1) lies 0.14 eV above the valence-band top and 1.23 eV below the conduction-band bottom. No positive state was found to be stable in the gap (but no starting structure put a second hole into the first one's distortion).", "Counting from the valence-band top, the study from r²SCAN+rVV10's energies, in the same gap, has (0/−1) at 0.23 eV. That study's energy at a charge of 0 isn't plain r²SCAN's, whose self-interaction tends to spread a carrier. The trapped hole's energy is taken from its orbital, as calculated in the same structure without that carrier.", "At a charge of −1, it has 1 P at 2.64 Å, 1 As at 2.69 Å and 2 Bi at 3.20 Å, where Ca had 1 P at 2.79 Å, 1 As at 2.84 Å and 2 Bi at 3.21 Å. At a charge of 0, with one unpaired electron and 64% of the atoms' spin on one Bi and one As, it has 1 P at 2.54 Å, 1 As at 2.73 Å and 2 Bi at 3.12 to 3.21 Å, where Ca had 1 P at 2.79 Å, 1 As at 2.84 Å and 2 Bi at 3.21 Å."]}, "run_times": {"this_property": ["Our DFT code, r²SCAN single point (20 atoms, 18 k-points): 19 s on 4 vCPUs (AMD EPYC).", "Our DFT code, r²SCAN single point (20 atoms, 72 k-points): 20 s on 16 vCPUs (AMD EPYC).", "Our DFT code, r²SCAN single point with band energies (20 atoms, 18 k-points, bands at 53 k-points): 23 s on 16 vCPUs (AMD EPYC).", "Our DFT code, r²SCAN single point with band energies (20 atoms, 18 k-points, bands at 5 k-points): 26 s on 4 vCPUs (AMD EPYC).", "Our DFT code, HSE06 single point (20 atoms, 24 k-points): 3.4 min on 32 vCPUs (Intel Xeon).", "Our DFT code, r²SCAN single point with band energies (20 atoms, 36 k-points, bands at 4 k-points): 7 s on 16 vCPUs (AMD EPYC).", "Our DFT code, r²SCAN DFPT Γ-point phonons, permittivity and Born charges with their ground state (20 atoms, 36 k-points, further k-points of its own for the field's response): 4.8 min on 16 vCPUs (Intel Xeon).", "pydefect, finite-size charge corrections, 19 runs: 2 to 3 s each on 4 vCPUs, summing to 40 s.", "Its runs, timed or not, include those on the perfect crystal, and the semilocal search for the defect's structures."]}}